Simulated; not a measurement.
{"material": "amorphous Zn₆₈In₃₂ oxide", "nominal_atomic_percent": {"In": 14.81, "O": 53.7, "Zn": 31.48}, "how_its_cells_were_made": "The learned potential PET-MAD-S 1.6 cooled 6 melts of about 99 atoms (starting temperature 2700 to 3300 K) at 59 to 73 K/ps, with its pressure corrected to DFT's, to 45% of their starting temperature, and then to 300 K in a few ps. VASP, in r²SCAN+rVV10 without spin, then relaxed each glass's atoms and volume at 0 K. Springs kept the hot anions from pairing. So fast a quench leaves more disorder than a real glass has, and the composition may really crystallise or unmix.", "cell": "Number 4 of 6. One cell's values scatter about the glass's.", "atoms_in_the_cell": {"In": 14, "O": 51, "Zn": 30}, "structure": {"method": "A learned potential's quench, last relaxed in r²SCAN+rVV10 by our DFT code.", "cubic_cell_side_angstrom": 10.658, "positions_angstrom": {"In": [[5.41, 2.7, 7.3], [1.94, 1.82, 8.94], [5.56, 9.44, 6.24], [6.8, 3.71, 4.23], [10.4, 6.91, 7.44], [9.08, 3.81, 6.68], [6.77, 1.85, 1.24], [5.17, 7.51, 9.58], [1.73, 4.19, 6.62], [3.2, 9.39, 4.09], [10.48, 7.07, 1.42], [10.21, 9.14, 4.1], [9.18, 5.98, 4.16], [10.64, 4.34, 9.42]], "O": [[5.95, 8.1, 2.08], [3.49, 7.43, 3.4], [6.98, 3.85, 0.74], [5.86, 4.72, 8.0], [3.62, 0.54, 9.2], [4.98, 3.32, 5.33], [5.15, 10.15, 4.17], [6.58, 6.34, 10.45], [10.36, 9.25, 1.9], [1.16, 5.69, 8.35], [0.29, 1.72, 2.46], [7.62, 2.44, 6.12], [7.82, 0.4, 2.6], [3.26, 3.28, 7.93], [5.62, 0.2, 0.69], [0.31, 6.97, 3.51], [5.79, 2.29, 3.03], [2.95, 9.9, 2.0], [8.77, 3.63, 3.34], [0.29, 3.03, 7.72], [1.43, 3.2, 10.5], [0.55, 8.39, 8.82], [6.47, 1.91, 8.96], [3.73, 6.69, 8.31], [1.66, 2.79, 5.07], [10.23, 5.05, 0.61], [4.81, 0.8, 6.53], [1.73, 6.76, 0.7], [8.57, 8.84, 10.5], [9.24, 0.09, 8.34], [10.4, 5.29, 5.94], [5.57, 5.23, 3.22], [9.73, 0.57, 4.95], [5.91, 9.16, 8.54], [4.04, 5.05, 0.12], [5.68, 7.32, 5.72], [1.52, 0.55, 7.25], [8.27, 7.17, 7.7], [3.58, 8.46, 10.41], [8.43, 8.0, 4.18], [7.74, 5.14, 5.49], [8.58, 6.34, 2.11], [7.52, 9.78, 6.57], [2.87, 5.56, 5.49], [0.96, 0.44, 10.5], [8.79, 1.51, 0.32], [2.42, 4.53, 2.81], [3.45, 8.93, 6.21], [10.39, 8.54, 6.15], [8.66, 3.85, 8.77], [1.37, 10.23, 4.18]], "Zn": [[6.69, 6.06, 6.87], [3.21, 7.85, 1.53], [8.76, 10.24, 1.18], [8.45, 0.72, 6.39], [8.27, 8.15, 6.0], [0.95, 1.07, 5.41], [7.92, 9.1, 8.59], [5.53, 5.12, 1.28], [2.28, 4.8, 0.86], [1.32, 3.08, 3.24], [3.77, 6.98, 6.41], [1.99, 6.23, 3.86], [10.4, 9.72, 9.98], [9.17, 1.65, 3.43], [6.11, 9.96, 2.47], [10.64, 2.02, 0.58], [7.05, 4.6, 9.56], [8.65, 4.45, 1.52], [3.28, 10.46, 7.41], [1.18, 10.63, 2.01], [3.94, 4.43, 4.13], [0.18, 9.89, 7.43], [3.63, 10.38, 0.29], [2.13, 7.34, 9.43], [3.98, 4.81, 8.89], [8.41, 1.76, 9.07], [7.48, 7.56, 1.05], [5.62, 0.26, 9.33], [5.03, 1.41, 4.59], [5.59, 7.13, 3.71]]}}, "density": {"method": "The volume that VASP's r²SCAN+rVV10 gave after the learned potential's quench.", "known_error": "It was 4% from the measured density (root mean square) in 45 oxide glasses and dense films.", "g_per_cm3": 6.01}, "thermal_conductivity": {"method": "Calculated by the harmonic theory of Allen and Feldman, in r²SCAN+rVV10 without spin, by our plane-wave PAW DFT code. That relaxed the cell's atoms again at its volume, to 0.003 eV/Å, and found its force constants by perturbation theory, at 500 eV and Γ. They were interpolated to 4×4×4 wavevectors, with the long-ranged forces of the Born charges. A mode's diffusivity sums its couplings to the others by the heat flux, and we gave that sum's delta function a Gaussian's standard deviation of 0.96 meV, which is four spacings of the lower half of the modes. The modes have Bose–Einstein statistics, and the structure is frozen at every temperature. Anharmonicity, the long free paths of sound waves, any electrons' heat and a film's interfaces are left out.", "known_error": "It usually reads low, and it failed its check on films. For about 55 bulk oxide glasses at room temperature, it gave a median 0.8 of the measured value, and 0.65 to 1.1 for eight in ten. About a quarter of those were measured as diffusivities, which we multiplied by our own heat capacities. For 19 oxide and nitride films the median was 0.8 too, but that range was 0.5 to 1.6, and it predicted the changes between one laboratory's films no better than assuming none. In–Zn and In–Ga–Zn oxides read 0.45 to 0.75, and no oxide of Hf or Zr could be checked. Other temperatures are nearly unchecked, and the cold values can be much lower still, as Si₃N₄'s was at 100 K.", "cautions": ["Some of these results are doubtful; see the notes after them."], "at_300_k_w_per_m_k": 0.756, "along_x_y_and_z_at_300_k_w_per_m_k": [0.685, 0.748, 0.836], "by_temperature_w_per_m_k": {"100 K": 0.456, "150 K": 0.581, "200 K": 0.664, "250 K": 0.719, "300 K": 0.756, "400 K": 0.801, "500 K": 0.824, "600 K": 0.838}, "notes_on_the_results": {"cautions": ["In this cell, the Bragg reflections are near or over our limit for a glass, so there may be some crystalline order."]}}, "dielectric_response": {"method": "Perturbation theory in r²SCAN+rVV10 by our DFT code, on a shifted 2×2×2 mesh, with the ions' part from the harmonic modes at Γ. One soft mode can dominate that part in a cell.", "known_error": "These weren't themselves checked against measurements. In 356 oxide cells both constants were a median 2% above those of a method in VASP, whose static constant erred by about 25% against measured oxides. That one was 1.6 to 1.8 times too high for five of nine films with much La or Zr, and only 0.4 to 0.6 of the four highest measured constants, those of Nb₂O₅, SrTa₂O₆, LaLuO₃ and a bismuth borate.", "electronic_dielectric_constant": 4.47, "static_dielectric_constant": 13.3, "mean_born_charges_e": {"In": 3.14, "O": -2.1, "Zn": 2.1}}, "run_times": ["r²SCAN+rVV10 relaxation, perturbation theory with a field and Allen–Feldman sums in our DFT code (95 atoms): 662 s on 16 vCPUs (AMD EPYC)."]}